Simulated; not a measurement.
{"formula": "Na5Am3O8", "space_group": "R-3m", "property": "magnetic ordering temperature, exchange couplings and magnons", "method": {"name": "r²SCAN linear response, with a classical Monte Carlo", "program": "The DFT code and UppASD 6.0.2", "known_error": "Our tests had too few crystals with such spins to give its error, but a weak ferromagnet's temperature can be over ten times too high."}, "notes": ["These values belong to the calculated collinear order, which may well not be the real one, and another order would have others.", "The spins are turned slightly, with all the electrons free to relax, and the energy is mapped on E = −Σ J e·e over pairs of unit vectors, so a positive J favours parallel spins.", "The response is on a k-mesh of 432 points, with 172 empty bands and a smearing of 0.1 eV.", "The Curie–Weiss temperature is much rougher than an ordering temperature, and can have the wrong sign where couplings compete.", "An element's sites are numbered as they come in the structure.", "The remaining notes are on the crystal's structure and ground state.", "Nearly all the compounds of Am from which the hull is built are copies of like elements' compounds, so a missing competing phase is likelier than usual.", "A partly filled 5f shell has several states in r²SCAN, and a calculation can end in one that is up to 0.1 eV per atom above the lowest, with another gap and another ranking of the magnetic orders. In our tests against measurement, r²SCAN bound trivalent americium too weakly, by about 0.8 eV for each Am atom, and tetravalent by 0.4. So it can make americium divalent where it really isn't.", "r²SCAN can give a metal moments that are too large, or that the real one lacks, and can choose the wrong order."], "caution": "Some of these results are doubtful; see the notes after them.", "structure": {"cell": {"a": 6.916, "c": 16.337}, "sites": [["Na", "3a", 0, 0, 0], ["Na", "3b", 0, 0, 0.5], ["Na", "9d", 0.5, 0, 0.5], ["Am", "9e", 0.5, 0, 0], ["O", "6c", 0, 0, 0.258], ["O", "18h", 0.1548, 0.8452, 0.596]], "relaxed_in": "r²SCAN", "starting_structure": "a guess, made by putting other elements into another crystal's structure, with its cell estimated from like compounds, by learned potentials and a fit to DFT's volumes"}, "values": {"curie_temperature_K": null}, "ground_state": {"method": "r²SCAN", "program": "dft", "energy_above_hull_meV_per_atom": 16, "magnetic_order": "ferromagnetic", "kind_of_order_is_decided_in_this_method": false}, "notes_on_the_results": {"notes": ["Because of the f moments of Am, none of the figures below is given as a value.", "An oxide or a halide without a gap is often a false metal, whose couplings can be far from the real crystal's.", "In this calculation it is a metal. Its spins are Am 5.33 μB, with what they induce around them. The moment on O2 (0.11 μB) counts as induced, and not as a spin. Spin–orbit coupling is left out, and the functional describes the f moments of Am badly, so what follows may be far from the truth.", "The chief couplings in meV, each with the first atom's number of such neighbours: Am–Am +28.6 (4 at 3.46 Å), −0.38 (4 at 5.99 Å), +0.33 (2 at 6.75 Å), +0.10 (4 at 6.75 Å), +1.9 (4 at 6.92 Å), +0.3 (2 at 6.92 Å).", "All of one atom's couplings add up to: Am +123 meV. The model fades them out between 7 and 14 Å, and each sum is of the faded ones, though the chief couplings are given whole.", "In the model this order is stable against every small turn, so no spiral, canting or other order lies lower.", "In a classical Monte Carlo (UppASD) it orders at 253 K, against 476 K in mean field. The Curie–Weiss temperature is +476 K.", "Magnons, by UppASD's linear spin-wave theory without anisotropy: their band is 70 meV wide, and the stiffness D of ħω = Dq² is 64 meV Å², the geometric mean of three principal values that run from 9.8 to 160. That is an exchange stiffness A of 1.8 pJ/m. The higher magnons would be broadened by the electrons' spin flips.", "The remaining notes are on the crystal's structure and ground state.", "The ground state's moments on americium are the spins alone, without the orbital moments that spin–orbit coupling brings. The real moments on americium, and their order, may be quite different, or they may vanish.", "The magnetic order is undecided, since the lowest states are too close to rank with confidence.", "r²SCAN puts the filled 5f levels of americium too high and the empty ones too low, which can close a gap, and then makes its magnetic order unreliable. Such salts are usually insulators, so the real crystal may well have a gap.", "Spin–orbit coupling takes the ground state's density of states at the Fermi level from 0.54 to 0.43 per eV per atom."]}, "run_times": {"this_property": ["r²SCAN single point (16 atoms, 4×4×4 k-mesh, spin-polarised, light settings): 21 s on 4 vCPUs (Intel Xeon).", "r²SCAN single point with exchange couplings (16 atoms, 432 k-points, spin-polarised): 31 min on 16 vCPUs (Intel Xeon).", "UppASD, classical Heisenberg Monte Carlo temperature scan with the model's ground state and spin waves (3 spins and 237 couplings per cell, supercells of some thousands of spins): 18 s on 16 vCPUs (Intel Xeon).", "Together these used 8.4 vCPU-hours."]}}